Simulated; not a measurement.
{"formula": "Y3MgRu", "space_group": "Fmmm", "property": "orbital make-up of the electronic states", "method": {"name": "r²SCAN, with Löwdin's projections of the states", "program": "our DFT code", "known_error": "In our tests on 61 crystals, our DFT code and VASP agreed within 0.05 eV on a centre and 1 point on a share nine times in ten, but another choice of orbitals often changes a share by 10 to 60% of itself, and typically moves a centre by 0.1 eV, or by 0.3 for an early metal's d and 0.7 for a metal's p."}, "notes": ["Our DFT code projects the states on free atoms' orbitals, made orthogonal by Löwdin's method, and our own script averages over energy, so counts and shares are approximate.", "A shell's centre is the mean energy of the middle 80% of its filled states, over all its element's atoms, and its marks are the means around their 10% and 90% points. Its count includes its share of the bonds, so a formally empty shell has one too.", "Energies are from the Fermi level, and states are counted down to −12 eV, or −17 for Y 4d. A shell may have gaps between its marks, so its centre is a mean and needn't be a level. Weight in a distant band can pull a mark far out, and the centre too.", "Densities of states are of both spins, and are converged to about 5%, except beside narrow peaks and in dips. Those at the Fermi level are averaged over about 0.1 eV, so beside a steep edge they take in its tail.", "The rest of the states lies in shells that aren't named, such as most elements' outer s, or in no orbital, as between the atoms. Most metals' empty p shells aren't projected on, so their neighbours' counts and shares take in part of that weight.", "The d shell of Y is wide enough to take in part of the neighbours' states, so its weight in the filled states and at the Fermi level can be too high."], "caution": "The crystal's structure or ground state is in some doubt; see the notes after the results.", "structure": {"cell": {"a": 6.58, "b": 9.852, "c": 16.154}, "sites": [["Y", "8i", 0, 0, 0.2045], ["Y", "16m", 0, 0.1949, 0.3871], ["Mg", "8g", 0.2078, 0, 0], ["Ru", "8f", 0.25, 0.25, 0.25]], "relaxed_in": "r²SCAN", "starting_structure": "a calculated one from the Alexandria database"}, "values": {"filled_shells": {"Y 4d": {"electrons_per_atom": 2.1, "centre_eV": -1.53, "lower_mark_eV": -2.9, "upper_mark_eV": -0.2}, "Ru 4d": {"electrons_per_atom": 7.5, "centre_eV": -2.0, "lower_mark_eV": -2.8, "upper_mark_eV": -1.1}}, "states_at_the_fermi_level_per_eV_per_atom": 0.93, "mean_states_per_eV_per_atom_in_ranges_from_the_fermi_level": {"−1.5 to 0 eV": 0.8, "−0.3 to 0 eV": 0.83, "0 to 0.3 eV": 0.83, "0 to 1.5 eV": 0.85}, "shares_at_the_fermi_level_percent": {"Y 4d": 72, "Ru 4d": 10, "the rest": 19}, "states_at_the_fermi_level_per_eV_per_atom_of_its_element": {"Y 4d": 1.11, "Ru 4d": 0.44}}, "ground_state": {"method": "r²SCAN", "program": "our DFT code", "energy_above_hull_meV_per_atom": 30, "magnetic_order": "ferromagnetic", "kind_of_order_is_decided_in_this_method": false}, "notes_on_the_results": {"notes": ["Within 1.5 eV of the Fermi level the density of states, per eV and atom and averaged over about 0.1 eV, is highest (1.09) at the lower end of that range. Within 1.5 eV of the Fermi level it is lowest (0.59) at −0.60 eV.", "The remaining notes are on the crystal's structure and ground state.", "DFT often gives a metal weak moments that the real one lacks, so this one's may not be real."]}, "run_times": {"this_property": ["Our DFT code, r²SCAN single point with density of states (10 atoms, 7×7×7 k-mesh, 13×13×13 k-mesh for the density of states, spin-polarised): 2.0 min on 16 vCPUs (AMD EPYC)."]}}